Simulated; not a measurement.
{"formula": "BaSr2As2", "space_group": "P-3m1", "property": "point defect", "of": {"defect": "interstitial As"}, "method": {"name": "r²SCAN+rVV10 supercell at one k-point, searched from several starting structures in PBEsol, corrected for its size, and set against HSE06's band edges", "program": "VASP 6.6.1, with our DFT code for the band edges and the permittivity, and pydefect 0.10.1 for the correction", "known_error": "This sort of defect wasn't checked systematically, but donors' levels deeper than 0.1 eV were 0.4 eV from measured ones on average, and anion vacancies' 0.6 eV, and localised holes were up to 0.8 eV too deep; formation energies were 0.5 eV off for Schottky and Frenkel pairs, nearly all in halides, and a like calculation of neutral oxygen vacancies was 0.8 eV off."}, "notes": ["Charges from +3 to −3 were calculated, in a supercell of 50 atoms whose images lie 11.9 Å apart. There, at one mean-value k-point, away from Γ, VASP relaxed 25 defect structures with PBEsol, and then, with r²SCAN+rVV10, the best at each charge that the defect held. A relaxation stops, often at its first step in the second functional, once it is predicted to gain under 4 meV more in the first or 8 meV in the second, and that gain is counted. One that runs out of steps may have up to 50 meV left. The size correction (after Kumagai and Oba) uses a static permittivity of 13.6 to 15.8 by axis.", "The remaining notes are on the crystal's structure and ground state.", "The gap in r²SCAN+rVV10 is typically 20 to 30% too narrow, by our tests."], "caution": "Some of these results are doubtful; see the notes after them.", "values": {"host_band_gap_eV": 2.02, "stable_charges": [2, 1, 0, -1, -2, -3], "transition_levels": [{"charges": "+2/+1", "above_valence_band_eV": 0.29, "below_conduction_band_eV": 1.74}, {"charges": "+1/0", "above_valence_band_eV": 0.91, "below_conduction_band_eV": 1.11}, {"charges": "0/-1", "above_valence_band_eV": 0.96, "below_conduction_band_eV": 1.07}, {"charges": "-1/-2", "above_valence_band_eV": 1.49, "below_conduction_band_eV": 0.53}, {"charges": "-2/-3", "above_valence_band_eV": 1.64, "below_conduction_band_eV": 0.39}], "formation_energy_with_fermi_level_at_valence_band_top_eV": {"+3": 1.14, "+2": 1.13, "+1": 1.42, "0": 2.33, "-1": 3.29, "-2": 4.78, "-3": 6.42}, "formation_energy_with_fermi_level_in_mid_gap_eV": 2.28, "growth_for_these_energies": {"favours_the_defect": "most", "chemical_potentials_from_elements_at_0_K_eV": {"As": -1.64}, "in_equilibrium_with": ["solid Ba₃As₂ (structure by analogy)", "solid Ba₅As₄ (structure by analogy)"]}, "opposite_growth": {"chemical_potentials_from_elements_at_0_K_eV": {"As": -2.18}, "in_equilibrium_with": ["solid Ba₃As₂ (structure by analogy)", "solid Ba₂₀As₁₃ from the Materials Project"], "adds_to_formation_energy_eV": 0.54}, "unpaired_electrons": {"+2": 1, "+1": 0, "0": 1, "-1": 0, "-2": 1, "-3": 0}, "capture_of_a_carrier": {"charge_before": 0, "captures": "electron", "zero_phonon_line_eV": 1.07, "relaxation_energy_eV": 0.3, "mean_phonon_energy_meV": 17, "huang_rhys_factor": 17.7, "classical_barrier_to_nonradiative_capture_eV": 0.5, "emission_peak_if_radiative_eV": 0.77, "emission_width_at_300_K_eV": 0.3}}, "structure": {"cell": {"a": 5.116, "c": 7.905}, "sites": [["Ba", "1a", 0, 0, 0], ["Sr", "2d", "1/3", "2/3", 0.3496], ["As", "2d", "1/3", "2/3", 0.7591]], "relaxed_in": "r²SCAN+rVV10", "starting_structure": "a calculated one from the Alexandria database"}, "ground_state": {"method": "r²SCAN+rVV10", "program": "our DFT code", "energy_above_hull_meV_per_atom": 2, "magnetic_order": "none"}, "notes_on_the_results": {"notes": ["Aligned by the mean electrostatic potential, HSE06's valence-band top lies 0.21 eV below r²SCAN+rVV10's, and its conduction-band bottom 0.15 eV above r²SCAN+rVV10's, whose gap is 1.67 eV with the supercell's settings. Unless it is said below, a deep level stays put while those edges move, so its depth changes by that edge's shift.", "At the level (−2/−3) the hole is localised on a pair of As that were 3.82 Å apart, though it is at the point of spreading. Its energy is taken from the orbital that it empties, in the distorted cell with that orbital filled, since r²SCAN would spread it out, and moves with the valence-band top from r²SCAN to HSE06. In our tests holes that spread this far over their neighbours came out 0.2 to 0.3 eV too deep in a cell of the usual size.", "At a charge of −3, it has 6 Sr at 3.02 Å and 2 Ba at 3.76 Å. At a charge of −1, it has 1 As at 2.57 Å and 3 Sr at 2.97 to 3.02 Å. At a charge of 0, with one unpaired electron and 39% of the atoms' spin on one As, it has 1 As at 2.52 Å and 2 Sr at 3.01 Å. At a charge of +1, it has 2 As at 2.56 Å and 1 Sr at 2.98 Å, and 2 Sr atoms have moved 0.6 to 0.7 Å away from it. At a charge of +2, with one unpaired electron and 71% of the atoms' spin on three As, it has 2 As at 2.54 Å and 1 Sr at 3.06 Å, and 2 Sr atoms have moved 0.6 to 0.7 Å off their sites. At a charge of −2 the defect has the localised hole. It is shared by two As, which close from 3.82 to 3.64 Å and hold 33% and 17% of its orbital.", "At a charge of +3 it or the atoms near it can rearrange, but the best such structure that was found misses being stable by 0.01 eV where it comes nearest: it has 3 As at 2.61 to 2.66 Å.", "These energies put the crystal 2 meV per atom above its competing phases of other formulas, which is within the functional's error, so it is taken as level with them, which narrows the chemical potentials' range or fixes them. From its element at 0 K, whatever else that would form, it costs 1.64 eV less.", "At a charge of 0 the defect can capture an electron from the conduction-band bottom, which frees 1.07 eV. The atoms then move, by 2.9 amu^½ Å in mass-weighted distance, and give 0.30 eV to phonons, so the emission peaks at 0.77 eV. Of that relaxation, 0.13 eV is the correction for the cell's size, mostly for the ions' polarisation beyond it. The motion and its forces are only those within the cell. By the forces that set off that motion, the phonons' mean energy is 17 meV, and so the Huang–Rhys factor is 18. That makes the band 0.17 eV wide at half its height in the cold, and 0.30 eV at 300 K. The two states' parabolas cross 0.50 eV up, which is the classical barrier to capture without light. Any error in HSE06's gap passes into these energies. Stiff modes rule the phonons' mean energy, so the Huang–Rhys factor is a lower bound. In our tests in GaN, this method's emission peaks were 0.15 to 0.9 eV too low.", "At a charge of +3 and 0 at least one starting structure didn't settle, or rearranged the whole cell, and is left out. That near the valence-band top, and at so high a charge, (+2/+1) may not lie in the gap at all, given the error of the correction for the cell's size.", "The charges 0 and −2 are stable by 0.07 eV at most, which is within this method's error, so they may not all be stable. Each charge's spin was chosen at a k-point that splits degenerate levels, and in PBEsol unless another came close there, so a higher one may be the true one. Only its likeliest places were calculated, so a lower one may have been missed. Only the nearest neighbours are listed, so longer bonds may be left out."]}, "run_times": {"this_property": ["Our DFT code, r²SCAN single point, 2 runs (5 atoms): 7 s (75 k-points) and 9 s (288 k-points) on 4 vCPUs (AMD EPYC).", "Our DFT code, r²SCAN single point with band energies, 4 runs (5 atoms, 75 k-points): from 8 s (bands at 21 k-points) to 12 s (bands at 61 k-points) on 4 vCPUs (AMD EPYC), summing to 38 s.", "Our DFT code, HSE06 single point with band energies (5 atoms, 75 k-points, bands at 3 k-points): 32 s on 16 vCPUs (AMD EPYC).", "Our DFT code, r²SCAN single point with band energies (5 atoms, 144 k-points, bands at 4 k-points): 6 s on 4 vCPUs (AMD EPYC).", "Our DFT code, r²SCAN DFPT Γ-point phonons, permittivity and Born charges with their ground state (5 atoms, 108 k-points, further k-points of its own for the field's response): 24 s on 16 vCPUs (AMD EPYC).", "pydefect, finite-size charge corrections, 40 runs: 2 to 5 s each on 4 vCPUs, summing to 95 s.", "Its runs, timed or not, include those on the perfect crystal, and any on an element, but not those behind its hull of competing phases."]}}